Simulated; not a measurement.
{"formula": "Ca4PdGa", "space_group": "C2/c", "property": "electric field gradients and quadrupole couplings", "method": {"name": "r²SCAN", "program": "our DFT code", "known_error": "In our tests on 74 crystals, none a known magnet or with a U, 83 quadrupole couplings lay typically 10% from the measured ones, but small ones can be far off, and in four salts with nearly degenerate d orbitals Fe's Mössbauer splittings were mostly 1.6 to 3 times too large."}, "notes": ["The gradients are for atoms at rest. Vzz is the tensor's principal value of largest size. A coupling is the size of eQVzz/h, for the isotope's tabulated quadrupole moment Q (Stone, IAEA, INDC(NDS)-0833, 2021). A site's number counts its element's sites in the structure's order.", "The gradient at Pd is what is left of large parts that cancel. In our repeats of gradients over 0.3 × 10²¹ V/m² that passed our other checks, our DFT code's and VASP's sizes differed by over a quarter at 3 of 36 sites of Pd and 12 of 55 of Pt.", "The gradients are those of the magnetic state, whose order, uneven filling of the orbitals or slight distortion can give a site a gradient or an asymmetry that the structure's symmetry forbids. Where it makes a site's atoms differ, the largest is given. An NQR line leaves out the hyperfine field of that order, which would split it."], "caution": "Some of these results are doubtful; see the notes after them.", "structure": {"cell": {"a": 9.358, "b": 13.882, "c": 6.498, "beta": 121.64}, "sites": [["Ca", "8f", 0.1252, 0.1786, 0.0899], ["Ca", "8f", 0.2022, 0.4408, 0.2762], ["Pd", "4e", 0, 0.0043, 0.25], ["Ga", "4e", 0, 0.6359, 0.25]], "relaxed_in": "r²SCAN", "starting_structure": "a calculated one from the Alexandria database"}, "values": {"sites": {"Ca1": {"Vzz_1e21_V_per_m2": 1.92, "asymmetry": 0.81, "isotope": "43Ca", "quadrupole_coupling_size_MHz": 1.89, "highest_NQR_line_MHz": 0.377}, "Ca2": {"Vzz_1e21_V_per_m2": 2.63, "asymmetry": 0.84, "isotope": "43Ca", "quadrupole_coupling_size_MHz": 2.6, "highest_NQR_line_MHz": 0.515}, "Pd": {"Vzz_1e21_V_per_m2": -8.61, "asymmetry": 0.76, "isotope": "105Pd", "quadrupole_coupling_size_MHz": 137, "highest_NQR_line_MHz": 37.8}, "Ga": {"Vzz_1e21_V_per_m2": 6.62, "asymmetry": 0.16, "Vzz_axis": "at 58° to its shortest bond (to Ca)", "isotope": "69Ga", "quadrupole_coupling_size_MHz": 27.4, "highest_NQR_line_MHz": 13.7}}}, "ground_state": {"method": "r²SCAN", "program": "our DFT code", "energy_above_hull_meV_per_atom": 49, "magnetic_order": "ferromagnetic", "kind_of_order_is_decided_in_this_method": false}, "notes_on_the_results": {"notes": ["By Löwdin's projections, Ga's p orbital along the axis of Vzz holds 0.94 electrons, and the two across it 1.05 each on average. These counts move charge from anions to cations, so they compare only between sites with like neighbours, and to about 0.03 electron. In our tests an imbalance of under 0.2 electron followed the gradient poorly.", "At Ca1, Ca2 and Pd, a coarser mesh of k-points may change the gradient by up to a quarter, or by 0.04 × 10²¹ V/m² where it is small.", "Where the asymmetry is near 1, Vzz's sign and axis say little.", "The remaining notes are on the crystal's structure and ground state.", "The magnetic order is undecided, since no order with opposed spins was tried. DFT often gives a metal weak moments that the real one lacks, so this one's may not be real."]}, "run_times": {"this_property": ["Our DFT code, r²SCAN single point with electric field gradients, 2 runs (12 atoms, spin-polarised): 75 s (288 k-points) and 2.0 min (540 k-points) on 16 vCPUs (AMD EPYC).", "Our DFT code, r²SCAN single point (12 atoms, 288 k-points, spin-polarised): 87 s on 16 vCPUs (AMD EPYC).", "Together these used 75 vCPU-minutes."]}}